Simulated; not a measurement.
{"formula": "DyAgSn", "space_group": "P6_3mc", "property": "phonon spectrum", "method": {"name": "harmonic phonons by finite displacements in r²SCAN", "program": "Our DFT code for the forces and phonopy 4.13 for the interpolation, with our own scripts for the force constants and sums", "known_error": "In our tests on crystals that r²SCAN makes metals without moments, the entropy at 298 K was typically 2% from the measured one and at worst 13% too low (13 crystals), the highest optical frequency at Γ, without any longitudinal shift, typically 4% and at worst 14% (14), and the zone's boundary wasn't tested."}, "notes": ["The force constants are from frozen waves at 8 distinct wavevectors, on a superlattice that is at least 14 Å across.", "The electrons are smeared by 0.15 eV, which weakens any anomaly that comes from the Fermi surface.", "The sums over the modes are given whether or not the crystal survives to each temperature, and leave out anharmonicity, thermal expansion and the electrons' part.", "The sums also lack the part of the 4f electrons that are held in the core.", "The k-points can move a metal's low modes far: in our tests a denser mesh raised one by half in one metal, and made a large imaginary one real in another.", "An instability that the Fermi surface causes between the calculated wavevectors could be missed, as could a weak one to a uniform strain.", "The Debye temperature is that of a Debye spectrum with the same mean frequency, and can lie far from the usual one, which rests on the sound waves.", "The dispersion's lines are in the reciprocal axes of the conventional cell, and run from Γ up to the wave that doubles the primitive cell. A point with * is interpolated, which is least sure for the lowest branches, and can make a real mode imaginary.", "Our tests of these vibrations against measurement had no crystal with a partly filled 4f shell in the core.", "The values leave out spin–orbit coupling.", "The remaining notes are on the crystal's structure and ground state.", "Dy is calculated as trivalent, with its 4f electrons held in the core, so their moment and levels are left out. Its PAW file is pslibrary's, regenerated with an added f projector that was set by agreement with VASP.", "The ground state's values with spin–orbit coupling are our DFT code's without it, plus the changes that VASP finds in r²SCAN, since our DFT code can't add it with our PAW files that hold 4f electrons in the core."], "caution": "The crystal's structure or ground state is in some doubt; see the notes after the results.", "values": {"has_imaginary_modes": false, "highest_frequency_cm-1": 171, "optical_frequencies_at_gamma_cm-1": [77, 77, 89, 91, 96, 96, 120, 120, 123, 125, 134, 159, 159, 164, 164], "frequencies_at_zone_boundary_cm-1": {"A": [50, 50, 50, 50, 70, 70, 102, 102, 111, 111, 111, 111, 128, 128, 162, 162, 162, 162], "M": [50, 63, 66, 74, 77, 82, 82, 84, 103, 114, 115, 129, 135, 138, 157, 157, 161, 171], "L": [61, 61, 64, 64, 81, 81, 90, 90, 102, 102, 120, 120, 140, 140, 156, 156, 167, 167]}, "dispersion_cm-1": {"(ζ, 0, 0)": {"ζ = 0": [0, 0, 0, 77, 77, 89, 91, 96, 96, 120, 120, 123, 125, 134, 159, 159, 164, 164], "ζ = 1/8*": [21, 24, 40, 78, 79, 83, 89, 95, 97, 113, 120, 126, 129, 132, 158, 159, 164, 166], "ζ = 1/4*": [37, 45, 67, 77, 79, 80, 89, 91, 99, 105, 118, 123, 132, 136, 157, 160, 164, 169], "ζ = 3/8*": [47, 58, 66, 75, 78, 81, 86, 89, 103, 108, 115, 122, 134, 139, 156, 161, 161, 170], "ζ = 1/2": [50, 63, 66, 74, 77, 82, 82, 84, 103, 114, 115, 129, 135, 138, 157, 157, 161, 171]}, "(ζ, ζ, 0)": {"ζ = 0": [0, 0, 0, 77, 77, 89, 91, 96, 96, 120, 120, 123, 125, 134, 159, 159, 164, 164], "ζ = 1/6": [45, 49, 70, 73, 77, 82, 90, 94, 101, 107, 112, 122, 135, 137, 154, 162, 163, 170], "ζ = 1/4*": [60, 63, 67, 68, 76, 82, 88, 99, 100, 103, 119, 121, 139, 142, 149, 158, 167, 170], "ζ = 1/3": [60, 67, 67, 77, 77, 85, 85, 87, 102, 102, 124, 124, 142, 142, 151, 151, 169, 170], "ζ = 1/2": [50, 63, 66, 74, 77, 82, 82, 84, 103, 114, 115, 129, 135, 138, 157, 157, 161, 171]}, "(0, 0, ζ)": {"ζ = 0": [0, 0, 0, 77, 77, 89, 91, 96, 96, 120, 120, 123, 125, 134, 159, 159, 164, 164], "ζ = 1/8*": [14, 14, 19, 74, 74, 88, 92, 98, 98, 119, 119, 123, 124, 134, 159, 159, 164, 164], "ζ = 1/4*": [27, 27, 38, 68, 68, 85, 94, 102, 102, 116, 118, 118, 124, 133, 160, 160, 164, 164], "ζ = 3/8*": [39, 39, 55, 60, 60, 80, 98, 107, 107, 109, 115, 115, 126, 131, 161, 161, 163, 163], "ζ = 1/2": [50, 50, 50, 50, 70, 70, 102, 102, 111, 111, 111, 111, 128, 128, 162, 162, 162, 162]}}, "density_of_states": {"bin_width_cm-1": 10, "percent_of_modes": [0, 0, 0, 1, 2, 5, 10, 7, 12, 8, 9, 7, 5, 10, 1, 8, 13, 1]}, "mean_frequency_cm-1": 108, "mean_frequency_by_element_cm-1": {"Dy": 96, "Ag": 104, "Sn": 125}, "debye_temperature_of_the_mean_frequency_K": 208, "widest_gap_cm-1": 0, "zero_point_energy_meV_per_atom": 20.1, "vibrational_free_energy_meV_per_atom": {"50 K": 19, "100 K": 13, "200 K": -15, "298 K": -54, "600 K": -219, "1000 K": -498}, "vibrational_entropy_J_per_K_mol_atoms": {"50 K": 6.6, "100 K": 18.2, "200 K": 33.6, "298 K": 43.1, "600 K": 60.3, "1000 K": 73.0}, "isochoric_heat_capacity_J_per_K_mol_atoms": {"50 K": 12.3, "100 K": 20.2, "200 K": 23.6, "298 K": 24.3, "600 K": 24.8, "1000 K": 24.9}, "isochoric_specific_heat_at_298_K_J_per_g_K": 0.188, "mean_on_site_force_constant_N_per_m": {"Dy": 97, "Ag": 78, "Sn": 120}, "rms_displacement_along_one_axis_at_298_K_Å": {"Dy": 0.084, "Ag": 0.1, "Sn": 0.082}, "rms_displacement_along_one_axis_at_0_K_Å": {"Dy": 0.035, "Ag": 0.042, "Sn": 0.036}, "rms_displacement_by_axis_at_298_K_Å": {"Dy": {"c": 0.082, "perpendicular to c": 0.086}, "Ag": {"c": 0.114, "perpendicular to c": 0.092}, "Sn": {"c": 0.085, "perpendicular to c": 0.08}}}, "structure": {"cell": {"a": 4.695, "c": 7.413}, "sites": [["Dy", "2a", 0, 0, 0], ["Ag", "2b", "1/3", "2/3", 0.1829], ["Sn", "2b", "1/3", "2/3", 0.7798]], "relaxed_in": "r²SCAN", "starting_structure": "a calculated one from the Materials Project"}, "ground_state": {"method": "r²SCAN", "program": "our DFT code", "energy_above_hull_meV_per_atom": 0, "magnetic_order_without_4f_moments": "none"}, "notes_on_the_results": {"notes": ["The zone's boundary is listed only where a wave doubles the cell. The softest mode there has 41% of its kinetic energy on Dy, 32% on Ag and 28% on Sn, and moves the atoms mostly perpendicular to c.", "The spectrum has no gap wider than 6 cm⁻¹.", "The remaining notes are on the crystal's structure and ground state.", "Learned potentials relaxed some other structures of this formula and put them higher, and DFT didn't calculate them, so one may still be lower."]}, "run_times": {"this_property": ["Our DFT code, r²SCAN single point (6 atoms, 864 k-points): 33 s on 4 vCPUs (Intel Xeon).", "Our DFT code, r²SCAN single point, 37 runs: from 38 s (6 atoms, 864 k-points) to 9.7 min (36 atoms, 144 k-points) on 16 vCPUs, summing to 1.7 h.", "phonopy, phonon spectrum and thermal properties from given force constants (6 atoms): 2 s on 4 vCPUs (AMD EPYC).", "phonopy, phonon density of states from given force constants (6 atoms): 2 s on 4 vCPUs (AMD EPYC).", "phonopy, phonon dispersion from given force constants (6 atoms): 2 s on 4 vCPUs (AMD EPYC).", "Together these used 28 vCPU-hours."]}}